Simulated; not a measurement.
{"formula": "Ca10O(PO4)6", "space_group": "P-6", "property": "electronic permittivity and Born charges", "method": {"name": "HSE06 perturbation theory, with the ions held, on the structure from r²SCAN", "program": "dft", "known_error": "In our tests of HSE06 on 19 crystals without moments, the electronic permittivity was typically 2% from the measured one, and at worst 35% too low."}, "notes": ["The indices and the reflectance, at normal incidence, hold well below the gap and above the vibrations, and the polarisability is by Clausius and Mossotti's relation. A single permittivity is a mean over directions, and the single index and the reflectance follow from the mean electronic permittivity. The principal indices are listed lowest first, and the birefringence is their spread.", "Tensors have x along a and y in the plane of a and b, and a Born tensor is that of the atom at its site's listed position, with a row for each direction of the field. An element's sites are numbered in the structure's order.", "The remaining notes are on the crystal's structure and ground state.", "The gap in r²SCAN is typically 20 to 30% too narrow, by our tests."], "caution": "Some of these results are doubtful; see the notes after them.", "values": {"electronic_permittivity": 2.7, "refractive_index": 1.64, "principal_refractive_indices": [1.643, 1.643, 1.645], "birefringence": 0.002, "reflectance_below_the_gap": 0.059, "electronic_polarisability_Å3_per_formula_unit": 45.9, "electronic_permittivity_tensor": [[2.7, 0, 0], [0, 2.7, 0], [0, 0, 2.71]], "born_charges_e": [{"site": "Ca1", "mean": 2.45, "tensor": [[2.38, -0.07, 0], [0.07, 2.38, 0], [0, 0, 2.59]]}, {"site": "Ca2", "mean": 2.41, "tensor": [[2.39, -0.04, 0], [0.04, 2.39, 0], [0, 0, 2.46]]}, {"site": "Ca3", "mean": 2.38, "tensor": [[2.33, 0.07, 0], [0.06, 2.65, 0], [0, 0, 2.17]]}, {"site": "Ca4", "mean": 2.45, "tensor": [[2.03, 0.03, 0], [-0.01, 2.62, 0], [0, 0, 2.71]]}, {"site": "P1", "mean": 3.32, "tensor": [[3.53, -0.14, 0], [-0.28, 3.18, 0], [0, 0, 3.25]]}, {"site": "P2", "mean": 3.27, "tensor": [[3.12, 0.11, 0], [0.11, 3.54, 0], [0, 0, 3.16]]}, {"site": "O1", "mean": -2.21, "tensor": [[-2.63, 0.07, 0], [-0.07, -2.63, 0], [0, 0, -1.37]]}, {"site": "O2", "mean": -1.79, "tensor": [[-2.05, 0.75, 0], [0.7, -1.85, 0], [0, 0, -1.46]]}, {"site": "O3", "mean": -1.72, "tensor": [[-2.07, 0.36, 0], [0.42, -1.77, 0], [0, 0, -1.33]]}, {"site": "O4", "mean": -1.75, "tensor": [[-2.18, -0.35, 0], [-0.38, -1.74, 0], [0, 0, -1.35]]}, {"site": "O5", "mean": -1.79, "tensor": [[-1.39, -0.22, 0], [-0.27, -2.58, 0], [0, 0, -1.4]]}, {"site": "O6", "mean": -1.75, "tensor": [[-1.37, -0.04, 0.09], [0.02, -1.61, 0.36], [0.07, 0.37, -2.26]]}, {"site": "O7", "mean": -1.69, "tensor": [[-1.33, 0.09, 0.15], [0.11, -1.67, 0.41], [0.13, 0.43, -2.06]]}]}, "measured": ["Measured on Ca10(PO4)6O (voelckerite (apatite group)): refractive index 1.633 (at 589 nm)."], "structure": {"cell": {"a": 9.463, "c": 6.844}, "sites": [["Ca", "2g", 0, 0, 0.2443], ["Ca", "2h", "1/3", "2/3", 0.247], ["Ca", "3j", 0.4413, 0.103, 0], ["Ca", "3k", 0.3953, 0.3407, 0.5], ["P", "3j", 0.0794, 0.7143, 0], ["P", "3k", 0.0226, 0.3029, 0.5], ["O", "1e", "2/3", "1/3", 0], ["O", "3j", 0.0099, 0.83, 0], ["O", "3j", 0.1918, 0.4595, 0], ["O", "3k", 0.0906, 0.8836, 0.5], ["O", "3k", 0.1459, 0.4875, 0.5], ["O", "6l", 0.0242, 0.6049, 0.1831], ["O", "6l", 0.3405, 0.0911, 0.3213]], "relaxed_in": "r²SCAN", "starting_structure": "a calculated one from the Materials Project"}, "ground_state": {"method": "r²SCAN", "program": "dft", "energy_above_hull_meV_per_atom": 3, "magnetic_order": "none"}, "notes_on_the_results": {"notes": ["The structure's stability wasn't tested in HSE06. In r²SCAN a vibration at Γ is imaginary, at 61i cm⁻¹."]}, "run_times": {"this_property": ["HSE06 single point (41 atoms, 12 k-points): 41 s on 16 vCPUs (AMD EPYC).", "HSE06 DFPT permittivity and Born charges with their ground state (41 atoms, 12 k-points): 7.8 min on 32 vCPUs (AMD EPYC).", "Together these used 4.3 vCPU-hours."]}}